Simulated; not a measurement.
{"formula": "Ge(PO4)F", "space_group": "Pnma", "property": "Seebeck coefficient against doping and temperature", "of": {"carriers": "electrons"}, "method": {"name": "Boltzmann equation at a constant relaxation time, on HSE06's bands with spin–orbit coupling, as our own script fitted them to its levels and r²SCAN's", "program": "The DFT code and BoltzTraP2 26.3.1", "known_error": "In our only tests with gaps over 1 eV in r²SCAN, on three oxides and TiCoSb, whose gaps reach 2.2 eV, it fell short of all 14 measured coefficients, typically by a third."}, "notes": ["BoltzTraP2 interpolated the bands from 139 k-points that symmetry leaves distinct, and misses further points near the edges by about 1 meV.", "Each mass is that of one parabolic band with as many electrons and the same conductivity or Seebeck coefficient.", "The values without an axis are for grains of all orientations side by side.", "While one sign of carrier conducts, the coefficient depends on how the relaxation time changes with energy, and not on its length. The second set of values has scattering in proportion to the density of states, which in doped crystals missed measurements by more, nearly always falling short, and sometimes had the wrong sign.", "The highest power factor is sought among the dopings of 10¹⁷ to 10²¹ per cm³ that give the coefficient the carriers' own sign, and leave the Fermi level within 0.5 eV of the gap.", "Doping only moves the Fermi level in the static crystal's bands, which is crude at 10²¹ per cm³. Phonon drag and polarons are left out, and whether the crystal can be so doped or so heated isn't calculated.", "The remaining notes are on the crystal's structure and ground state.", "The gap in r²SCAN is typically 20 to 30% too narrow, by our tests."], "caution": "Some of these results are doubtful; see the notes after them.", "values": {"net_doping_per_cm3": [1e+18, 1e+19, 1e+20, 1e+21], "seebeck_coefficient_microvolt_per_K": {"300 K": [-405, -214, -69, null], "600 K": [-496, -300, -126, null], "900 K": [-550, -353, -169, null]}, "seebeck_coefficient_with_scattering_by_density_of_states_microvolt_per_K": {"300 K": [-355, -171, -44, null], "600 K": [-446, -252, -88, null], "900 K": [-498, -302, -124, null]}, "seebeck_coefficient_by_axis_microvolt_per_K": {"a": {"300 K": [-405, -214, -69, null], "600 K": [-495, -300, -126, null], "900 K": [-549, -352, -168, null]}, "b": {"300 K": [-406, -216, -70, null], "600 K": [-498, -302, -128, null], "900 K": [-553, -356, -172, null]}, "c": {"300 K": [-404, -213, -68, null], "600 K": [-493, -298, -123, null], "900 K": [-546, -349, -164, null]}}, "conductivity_over_relaxation_time_1e18_per_ohm_m_s": {"300 K": [0.057, 0.57, 5.4, null], "600 K": [0.055, 0.55, 5.3, null], "900 K": [0.054, 0.54, 5.2, null]}, "conductivity_over_relaxation_time_by_axis_1e18_per_ohm_m_s": {"a": {"300 K": [0.05, 0.5, 4.8, null], "600 K": [0.049, 0.48, 4.7, null], "900 K": [0.047, 0.47, 4.5, null]}, "b": {"300 K": [0.079, 0.79, 7.7, null], "600 K": [0.078, 0.77, 7.6, null], "900 K": [0.076, 0.76, 7.5, null]}, "c": {"300 K": [0.042, 0.42, 3.9, null], "600 K": [0.04, 0.4, 3.8, null], "900 K": [0.038, 0.38, 3.7, null]}}, "fermi_level_above_the_conduction_band_bottom_eV": {"300 K": [-0.06, 0.01, 0.15, null], "600 K": [-0.17, -0.04, 0.13, null], "900 K": [-0.3, -0.12, 0.11, null]}, "conductivity_mass_in_electron_masses": {"300 K": [0.49, 0.5, 0.52, null], "600 K": [0.51, 0.51, 0.53, null], "900 K": [0.52, 0.53, 0.54, null]}, "seebeck_mass_in_electron_masses": {"300 K": [0.5, 0.5, 0.51, null], "600 K": [0.51, 0.51, 0.52, null], "900 K": [0.52, 0.52, 0.52, null]}, "highest_power_factor_over_relaxation_time_1e10_W_per_m_K2_s": {"300 K": 3.1, "600 K": 8.5, "900 K": 15}, "doping_at_that_power_factor_per_cm3": {"300 K": 3e+19, "600 K": 9e+19, "900 K": 2e+20}, "seebeck_coefficient_at_that_power_factor_microvolt_per_K": {"300 K": -129, "600 K": -131, "900 K": -133}, "gap_of_these_bands_eV": 5.47}, "structure": {"cell": {"a": 7.194, "b": 6.029, "c": 7.07}, "sites": [["Ge", "4c", 0.127, 0.25, 0.2471], ["P", "4c", 0.3718, 0.25, 0.6191], ["O", "4c", 0.0514, 0.25, 0.9986], ["O", "4c", 0.1985, 0.25, 0.4945], ["O", "8d", 0.13, 0.5514, 0.2538], ["F", "4c", 0.3785, 0.25, 0.1622]], "relaxed_in": "r²SCAN", "starting_structure": "a guess, made by putting other elements into another crystal's structure, and relaxing or resizing it with learned potentials"}, "ground_state": {"method": "r²SCAN", "program": "dft", "energy_above_hull_meV_per_atom": 0, "magnetic_order": "none"}, "notes_on_the_results": {"notes": ["The bands are r²SCAN's, corrected by a fit to HSE06's own levels at 38 k-points. Near the edges the fit misses a point that is left out of it by about 1 meV, on average.", "The bands have a gap of 5.47 eV, against a gap of 4.23 eV in r²SCAN with spin–orbit coupling.", "Within 0.3 eV of their bottom, the conduction bands have minima at Γ (one valley).", "A null Seebeck coefficient at one doping is where the Fermi level would lie over 0.5 eV beyond the gap, which wasn't calculated."]}, "run_times": {"this_property": ["r²SCAN+SOC single point with band energies, 5 runs (28 atoms, 36 k-points): from 23 s (bands at 8 k-points) to 44 s (bands at 35 k-points) on 16 vCPUs (Intel Xeon), summing to 3.0 min.", "Gaussian-process model of a hybrid's correction to the bands, 3 runs: 1 to 2 s each on 4 vCPUs (Intel Xeon), summing to 5 s.", "HSE06+SOC single point with band energies, 5 runs (28 atoms, 3×3×3 k-mesh, bands at 6 k-points, light settings): 69 s to 3.6 min each on 32 vCPUs, summing to 13 min.", "BoltzTraP2, band interpolation and Boltzmann transport (28 atoms, 14 bands, 139 irreducible k-points): 4 s on 4 vCPUs (Intel Xeon).", "BoltzTraP2, band interpolation and search for valleys (28 atoms, 14 bands, 139 irreducible k-points): 2 s on 4 vCPUs (Intel Xeon).", "Together these used 7.7 vCPU-hours."]}}